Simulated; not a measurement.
{"formula": "BaCaZnP2", "space_group": "Cmc2_1", "property": "point defect", "of": {"defect": "P vacancy", "site": ["P", "4a", 0, 0.446, 0.5078]}, "method": {"name": "HSE06 supercell at one k-point, with the atoms held where r²SCAN+rVV10 left them after a search in PBEsol, and corrected for its size", "program": "VASP 6.6.1, with our DFT code for the band gap and the permittivities, and pydefect 0.10.1 for the correction", "known_error": "Seven anion vacancies' levels were 0.5 eV from measured ones on average."}, "notes": ["Charges from +3 to +1 were calculated, in a supercell of 50 atoms whose images lie 10.9 Å apart. There, at one mean-value k-point, away from Γ, VASP relaxed seven defect structures with PBEsol, and then, with r²SCAN+rVV10, the best at each charge that the defect held. A relaxation stops, often at its first step in the second functional, once it is predicted to gain under 4 meV more in the first or 8 meV in the second, and that gain is counted. One that runs out of steps may have up to 50 meV left. The size correction (after Kumagai and Oba) uses a static permittivity of 15.6 to 18.4 by axis. Of two sites it is on the one that is lowest at a charge of +3, by 0.46 eV in PBEsol. Its other charges were started only there, and on another site its levels may differ.", "A shallow level's depth isn't the hybrid's own, since the model takes its mass and permittivity from the study in r²SCAN."], "caution": "Some of these results are doubtful; see the notes after them.", "structure": {"cell": {"a": 4.205, "b": 16.826, "c": 6.932}, "sites": [["Ba", "4a", 0, 0.2021, 0], ["Ca", "4a", 0, 0.0251, 0.2988], ["Zn", "4a", 0, 0.4114, 0.1404], ["P", "4a", 0, 0.1563, 0.5543], ["P", "4a", 0, 0.446, 0.5078]], "relaxed_in": "r²SCAN+rVV10", "starting_structure": "a calculated one from the Open Quantum Materials Database"}, "values": {"host_band_gap_eV": 1.19, "stable_charges": [2, 1, 0], "further_charges_may_be_stable": true, "transition_levels": [{"charges": "+2/+1", "above_valence_band_eV": 0.5, "below_conduction_band_eV": 0.69}, {"charges": "+1/0", "above_valence_band_eV": 1.18, "below_conduction_band_eV": 0.02, "kind": "shallow donor"}]}, "ground_state": {"method": "r²SCAN+rVV10", "program": "our DFT code", "energy_above_hull_meV_per_atom": 0, "magnetic_order": "none"}, "notes_on_the_results": {"notes": ["VASP then ran HSE06 on three of the defect's structures and on the perfect cell, with the atoms held. Those are the states that were stable in r²SCAN or might become so, and the hybrid hasn't tested any other charge. The valence-band top is the perfect cell's highest level, moved by r²SCAN's step from its k-point to the true top, and the gap of 1.2 eV is HSE06's by our DFT code.", "As the Fermi level rises through the gap, the defect's charge goes from +2 to +1, then 0. (+2/+1) lies 0.50 eV above the valence-band top and 0.69 eV below the conduction-band bottom. (+1/0) is shallow: no supercell had that charge, and a hydrogen-like model with a calculated band mass of 0.34 free-electron masses binds it by roughly 0.016 eV. No negative state was found to be stable in the gap.", "Counting from the valence-band top, the study from r²SCAN+rVV10's energies, in the same gap, has (+2/+1) at 0.46 eV; (+1/0) shallow, about 0.016 eV from the conduction-band bottom by a hydrogen-like model.", "At a charge of +2, with one unpaired electron, its 2 nearest Zn (at first 2.57 to 2.61 Å away) move about 0.35 Å outwards, and its 4 nearest Ca (at first 2.88 to 2.95 Å away) move about 0.05 Å outwards. At a charge of +1, its 2 nearest Zn (at first 2.57 to 2.61 Å away) move by up to 0.3 Å outwards and 0.1 Å inwards, and its 4 nearest Ca (at first 2.88 to 2.95 Å away) move by under 0.05 Å on average.", "No run was made at a charge of 0, so a deeper state there isn't ruled out. No run was made at a negative charge, since the search stops where PBEsol shows no level of the defect's own for more electrons, so such a state isn't ruled out.", "The remaining notes are on the crystal's structure and ground state.", "At its size, the gap in r²SCAN+rVV10 is typically 20 to 40% too narrow, by our tests, and can be under half the real one."]}, "run_times": {"this_property": ["Our DFT code, r²SCAN single point, 2 runs (10 atoms): 11 s (48 k-points) and 21 s (162 k-points) on 4 vCPUs (AMD EPYC).", "Our DFT code, r²SCAN single point with band energies (10 atoms, 135 k-points, bands at 99 k-points): 15 s on 16 vCPUs (AMD EPYC).", "Our DFT code, r²SCAN single point with band energies (10 atoms, 135 k-points, bands at 8 k-points): 18 s on 4 vCPUs (AMD EPYC).", "Our DFT code, HSE06 single point (10 atoms, 80 k-points): 99 s on 16 vCPUs (AMD EPYC).", "Our DFT code, r²SCAN single point with band energies (10 atoms, 135 k-points, bands at 4 k-points): 17 s on 4 vCPUs (AMD EPYC).", "Our DFT code, r²SCAN DFPT Γ-point phonons, permittivity and Born charges with their ground state (10 atoms, 135 k-points, further k-points of its own for the field's response): 72 s on 16 vCPUs (AMD EPYC).", "pydefect, finite-size charge corrections, 13 runs: 1 to 3 s each on 4 vCPUs (AMD EPYC), summing to 25 s.", "Its runs, timed or not, include those on the perfect crystal, and the semilocal search for the defect's structures."]}}